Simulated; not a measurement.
{"formula": "Cu5O2(PO4)2", "space_group": "P-1", "property": "surface energy and band edges", "of": {"face": "(0 0 1)", "termination": "2 O, with Cu at 0.24 Å beneath it as cut"}, "method": {"name": "r²SCAN on a slab, with HSE06 for the band edges that are marked so", "program": "dft", "known_error": "Magnets with a gap are untested, and on ten faces of other crystals ionisation energies were on average 0.8 eV too low in r²SCAN and 0.4 eV off in HSE06, and up to 1.7 and 1.1 too low."}, "notes": ["The slab was started in the crystal's magnetic order, and no other was tried at the face.", "The moments are sizes, for each element's outermost atoms, however deep those lie. Each is within a sphere whose radius is about 0.4 of its atom's shortest bond, so a change in that bond at the face changes the value by that alone.", "The cut breaks 7.8 Cu–O (1.98 Å) bonds per nm², for the two new faces together.", "The slab's atoms weren't shaken in DFT, so any distortion that orders the orbitals at the face may have been missed. In our tests with a U on six faces whose ions have a choice of orbitals, shaking lowered two surface energies, by 12 and 23%.", "The slab is bare and stoichiometric. A learned potential (PET-OMat) chose its cut and starting positions, from which r²SCAN relaxed it, with its middle held. A reconstruction may have been missed.", "The remaining notes are on the crystal's structure and ground state.", "r²SCAN can choose the wrong magnetic order, or give one to a crystal that really has none."], "caution": "The crystal's structure or ground state is in some doubt; see the notes after the results.", "structure": {"cell": {"a": 5.244, "b": 5.263, "c": 7.627, "alpha": 82.74, "beta": 89.67, "gamma": 68.25}, "sites": [["Cu", "1a", 0, 0, 0], ["Cu", "2i", 0.1181, 0.7497, 0.638], ["Cu", "2i", 0.2846, 0.3824, 0.0544], ["P", "2i", 0.4505, 0.844, 0.2893], ["O", "2i", 0.0474, 0.6829, 0.8847], ["O", "2i", 0.189, 0.8993, 0.3988], ["O", "2i", 0.3034, 0.3766, 0.6111], ["O", "2i", 0.378, 0.7523, 0.1129], ["O", "2i", 0.4927, 0.8902, 0.7601]], "relaxed_in": "r²SCAN", "starting_structure": "a measured one from the Crystallography Open Database", "slab": {"atoms": 68, "thickness_A": 30.2, "surface_cell": {"a": 5.24, "b": 5.26, "gamma": 68.2}}}, "values": {"surface_energy_J_per_m2": 0.46, "ionisation_energy_eV": 6.79, "electron_affinity_eV": 5.72, "ionisation_energy_hse06_eV": 8.0, "electron_affinity_hse06_eV": 4.59, "gap_at_face_eV": 1.07, "tensile_surface_stress_averaged_over_directions_N_per_m": 0.8, "outer_atoms_move_out_from_slab_middle_A": {"O": 0.06}, "moment_within_spheres_of_topmost_atoms_μB": {"Cu": 0.57}, "their_moment_within_spheres_in_the_crystal_μB": {"Cu": 0.65}}, "ground_state": {"method": "r²SCAN", "program": "dft", "energy_above_hull_meV_per_atom": 6, "magnetic_order": "antiferromagnetic"}, "notes_on_the_results": {"notes": ["The remaining notes are on the crystal's structure and ground state.", "Without a U, the gap in r²SCAN of a compound with moments on an open d shell can be several times too narrow."]}, "run_times": {"this_property": ["The learned potential PET-OMat, first guess at the structure, which DFT may not use (34 atoms): 10 s on 4 vCPUs (Intel Xeon).", "The learned potential PET-OMat, screening and relaxations of candidate slabs, 5 runs: from 10 s (at most 96 atoms) to 24 min (at most 200 atoms, 14 faces) on 16 vCPUs (AMD EPYC), summing to 31 min.", "r²SCAN relaxation in a fixed cell, 8 runs (spin-polarised, cell with vacuum): from 50 s (34 atoms, 16 k-points, 4 steps) to 13 min (170 atoms, 8 k-points, 6 steps) on 16 vCPUs (AMD EPYC), summing to 53 min.", "r²SCAN relaxation in a fixed cell (170 atoms, 21 k-points, spin-polarised, cell with vacuum, 7 steps): 19 min on 32 vCPUs (AMD EPYC).", "r²SCAN single point, 17 runs (spin-polarised): from 19 s (34 atoms, 80 k-points) to 9.4 min (170 atoms, 10 k-points, cell with vacuum) on 16 vCPUs (AMD EPYC), summing to 53 min.", "r²SCAN single point, 3 runs (40 k-points, spin-polarised, cell with vacuum): from 8.3 min (102 atoms) to 30 min (170 atoms) on 32 vCPUs, summing to 55 min.", "r²SCAN single point with band energies, 4 runs (spin-polarised): from 14 s (34 atoms, 24 k-points, bands at 1 k-point) to 21 min (170 atoms, 10 k-points, bands at 22 k-points, cell with vacuum) on 16 vCPUs (AMD EPYC), summing to 47 min.", "r²SCAN single point with band energies (170 atoms, 40 k-points, bands at 22 k-points, spin-polarised, cell with vacuum): 22 min on 32 vCPUs (Intel Xeon).", "HSE06 single point with band energies (34 atoms, 24 k-points, bands at 5 k-points, spin-polarised): 2.6 min on 16 vCPUs (AMD EPYC).", "HSE06 single point (34 atoms, 16 k-points, spin-polarised, cell with vacuum): 38 min on 16 vCPUs (AMD EPYC).", "HSE06 single point, with its SCF unconverged (102 atoms, 8 k-points, spin-polarised, cell with vacuum): 44 min on 32 vCPUs (Intel Xeon).", "HSE06 single point, out of memory (102 atoms, 8 k-points, spin-polarised, cell with vacuum): 67 s on 16 vCPUs (AMD EPYC).", "HSE06 single point, 2 runs (102 atoms, 6 k-points, spin-polarised, cell with vacuum): 22 min each on 16 vCPUs (AMD EPYC).", "Together these used 147 vCPU-hours.", "These runs were for 5 cuts of its faces together."]}}